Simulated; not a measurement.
{"formula": "SrAgAs", "space_group": "P6_3/mmc", "property": "spin–orbit splittings at the band edges", "method": {"name": "r²SCAN with spin–orbit coupling", "program": "dft", "known_error": "In our tests on 11 semiconductors with no atom heavier than tellurium, r²SCAN's split-off energies were typically 5% under the measured ones (in Carrier and Wei, arXiv:cond-mat/0403409), while its gaps are usually too narrow, and its spin splittings have had only one test against measurement (Sakano et al., arXiv:1205.3005)."}, "notes": ["The bands, and so the gap, were made self-consistent with spin–orbit coupling, with no atom moved.", "The crystal has an inversion, which with time reversal keeps every level twofold, so no band's spins are split."], "caution": "The crystal's structure or ground state is in some doubt; see the notes after the results.", "values": {"r²SCAN_gap_without_the_coupling_eV": 0.1, "r²SCAN_gap_with_the_coupling_eV": 0.06, "valence_top_at": "Γ", "conduction_bottom_at": "Γ", "valence_spin_splitting_meV": 0, "valence_spin_splitting_coefficient_α_eV_Å": 0, "conduction_spin_splitting_meV": 0, "conduction_spin_splitting_coefficient_α_eV_Å": 0}, "structure": {"cell": {"a": 4.537, "c": 8.383}, "sites": [["Sr", "2a", 0, 0, 0], ["Ag", "2c", "1/3", "2/3", 0.25], ["As", "2d", "1/3", "2/3", 0.75]], "relaxed_in": "r²SCAN", "starting_structure": "a calculated one from the Open Quantum Materials Database"}, "ground_state": {"method": "r²SCAN", "program": "dft", "energy_above_hull_meV_per_atom": 0, "magnetic_order": "none"}, "notes_on_the_results": {"notes": ["Without the coupling, neither edge is a threefold level that lies clear of the other bands, so no split-off energy is given.", "The remaining notes are on the crystal's structure and ground state.", "The crystal's relaxation began in space group Pnma with 12 atoms in the primitive cell, and ended within 0.03 Å of the higher symmetry of space group P6_3/mmc.", "Learned potentials relaxed some other structures of this formula and put them higher, and DFT didn't calculate them, so one may still be lower.", "In r²SCAN, a gap as narrow as this crystal's is often half the real one, or less."]}, "run_times": {"this_property": ["r²SCAN+SOC single point with band energies (6 atoms, 144 k-points, with a search for the band edges over many further k-points): 9 s on 16 vCPUs (AMD EPYC)."]}}